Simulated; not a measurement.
{"formula": "Ta2PtSe2S4", "space_group": "C2/m", "property": "optical response and colour of a metal", "method": {"name": "r²SCAN+rVV10", "program": "dft", "known_error": "In our tests on 21 metals, its reflectance near 633 nm missed the measured one by 4 percentage points in the median, but by 19 to 28 in copper, TiN and AuAl₂, and in an earlier test by 38 in VN."}, "notes": ["The spectrum is that of independent particles, without local fields or spin–orbit coupling. The free electrons' damping isn't calculated, but taken as 0.1 eV. The transitions between bands are smeared by 0.1 eV, and their lifetimes, which would smooth peaks and dips, are left out.", "A reflectance is a flat surface's at normal incidence, and the colour is that of its mirror reflection in daylight. They and ε are means over polarisations. The film is free-standing and has that mean ε, and the sunlight is AM1.5G. The sphere is far smaller than the wavelength, and a value for a range is a mean over photon energy. The dip is the lowest clear local minimum from 390 to 750 nm, and its place is only rough.", "Local fields would change ε most for light polarised perpendicular to its layers.", "The lowest plasmon is taken as the first energy at which ε₁ rises through zero with an ε₂ under 2, or under 5 if that zero is sharp. The strongest peak of energy loss can lie far higher. Over 8 eV ε₁ often grazes zero, so the plasmon can be many eV wide, and another zero could have counted. Its energy hasn't been tested against measurement."], "values": {"unscreened_plasma_energy_of_free_electrons_eV": 2.3, "least_unscreened_plasma_energy_over_polarisations_eV": 0.24, "polarisation_of_plasmon_and_onset": "in the direction in which the crystal conducts best", "lowest_plasmon_eV": 21.58, "interband_onset_eV": null, "reflectance_percent": {"450 nm": 34, "550 nm": 32, "633 nm": 30, "650 nm": 30}, "permittivity_at_633_nm": {"ε1": 11, "ε2": 4.1}, "dip_in_reflectance": {"wavelength_nm": 700, "reflectance_percent": 28}, "interband_ε2": {"0.5 eV": 3.9, "0.75 eV": 4.1, "1 eV": 2.9, "1.25 eV": 2.3, "1.5 eV": 3.8, "2 eV": 4.2, "3 eV": 8.1, "5 eV": 11}, "colour_CIELAB": {"L*": 63, "a*": -1, "b*": -2, "C*": 2}, "sunlight_absorbed_by_an_opaque_piece_percent": 66, "daylight_through_a_10_nm_film_percent": 50, "width_of_hyperbolic_range_eV": 0.46, "absorption_of_a_small_sphere_in_water_um2_per_um3": {"400 to 700 nm": 6.8, "700 to 1350 nm": 5.5}, "mean_interband_ε2_from_800_to_2500_nm": 3.2}, "structure": {"cell": {"a": 12.248, "b": 3.308, "c": 9.991, "beta": 115.13}, "sites": [["Pt", "2a", 0, 0, 0], ["Ta", "4i", 0.3188, 0, 0.706], ["Se", "4i", 0.0029, 0, 0.2475], ["S", "4i", 0.2092, 0, 0.1265], ["S", "4i", 0.3322, 0, 0.4531]], "relaxed_in": "r²SCAN+rVV10", "starting_structure": "a calculated one from the Open Quantum Materials Database"}, "ground_state": {"method": "r²SCAN+rVV10", "program": "dft", "energy_above_hull_meV_per_atom": 22, "magnetic_order": "none"}, "notes_on_the_results": {"notes": ["The free electrons' plasma energy is 2.30 eV (3.8 along b, 1.2 at 37° from c and 0.2 at 12° from a). The plasmon is given for light polarised in the direction in which the crystal conducts best. That polarisation's ε₁ first rises through zero at 1.32 eV, but with an ε₂ of 4.2 that is too damped to count as a plasmon. With such a loss a zero counts only if its width is under a fifth of its energy, and this one's width is 0.50 eV. The lowest zero that is sharp, or has little loss, is the plasmon at 21.58 eV.", "Up to 8 eV, the mean ε₂ of the transitions between bands has local peaks of 10 at 3.6 eV and 11 at 5.0 eV. For light polarised in the direction in which the crystal conducts best, the ε₂ of the transitions between bands is already over 1 at 0.3 eV, the lowest energy that is looked at, so no onset is given. A clear window, in which it stays under 1 just above the plasmon, is looked for only where the plasmon lies under 5 eV.", "At 633 nm, depending on the polarisation, the reflectance runs from 27 to 36%, a contrast of 9 points.", "Between 0.5 and 5 eV, a small sphere of it in water absorbs with its most prominent peak at 1.21 eV, where its cross-section for each volume is 8.3 μm² per μm³ and ε is −2.1 + 5.0i for the polarisation that absorbs most. By 5 eV that cross-section has risen further, to 31. The sphere's plasmon needs ε₁ near −3.5 and a small ε₂.", "From 0.3 eV, the lowest energy that is looked at, to 0.76 eV the crystal is hyperbolic: ε₁ is negative for one polarisation and positive for another, and in both larger in size than ε₂. The loss matters least at 0.40 eV, where ε is −73 + 31i along b and 9.0 + 0.71i at 8° from a. Its upper end is set by the negative ε₁, and just beyond it ε is −13 + 13i along b."]}, "run_times": {"this_property": ["r²SCAN+rVV10 single point with independent-particle optics (9 atoms, 400 k-points, 119 bands, k·p interpolation between the k-points): 38 s on 16 vCPUs (AMD EPYC)."]}}